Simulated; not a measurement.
{"formula": "HgGa4Sb4Te", "space_group": "R3m", "property": "point defect", "of": {"defect": "C on Sb's site", "site": ["Sb", "3a", 0, 0, 0.8466]}, "method": {"name": "HSE06 supercell at one k-point, with the atoms held where r²SCAN+rVV10 left them after a search in PBEsol, and corrected for its size", "program": "VASP 6.6.1, with our DFT code for the band gap and the permittivities, and pydefect 0.10.1 for the correction"}, "notes": ["Only the nearest neighbours are listed, so longer bonds may be left out.", "A shallow level's depth isn't the hybrid's own, since the model takes its mass and permittivity from the study in r²SCAN.", "The remaining notes are on the crystal's structure and ground state.", "Without spin–orbit coupling, a narrow gap in r²SCAN+rVV10 of a compound of Sb, Te, Hg or Tl can be too wide as well as too narrow.", "With spin–orbit coupling a gap in r²SCAN+rVV10 is usually too narrow, so it needn't be nearer the real one than the gap without."], "caution": "Some of these results are doubtful; see the notes after them.", "structure": {"cell": {"a": 4.352, "c": 54.059}, "sites": [["Hg", "3a", 0, 0, 0], ["Ga", "3a", 0, 0, 0.196], ["Ga", "3a", 0, 0, 0.3993], ["Ga", "3a", 0, 0, 0.594], ["Ga", "3a", 0, 0, 0.7976], ["Sb", "3a", 0, 0, 0.0502], ["Sb", "3a", 0, 0, 0.245], ["Sb", "3a", 0, 0, 0.4483], ["Sb", "3a", 0, 0, 0.8466], ["Te", "3a", 0, 0, 0.6425]], "relaxed_in": "r²SCAN+rVV10", "starting_structure": "a calculated one, made by putting other elements into a structure from the Materials Project or the Crystallography Open Database and relaxing it with the learned potential PET-OMat"}, "values": {"host_band_gap_eV": 0.57, "stable_charges": [0, -1], "transition_levels": [{"charges": "0/-1", "above_valence_band_eV": 0.02, "below_conduction_band_eV": 0.55, "kind": "shallow acceptor"}]}, "ground_state": {"method": "r²SCAN+rVV10", "program": "our DFT code", "energy_above_hull_meV_per_atom": 15, "magnetic_order": "none"}, "notes_on_the_results": {"notes": ["Charges from +1 to −1 were calculated, in a supercell of 70 atoms whose images lie 11.5 Å apart. There, at one mean-value k-point, away from Γ, VASP relaxed ten defect structures with PBEsol, and then, with r²SCAN+rVV10, the best at each charge that the defect held. A relaxation stops, often at its first step in the second functional, once it is predicted to gain under 4 meV more in the first or 8 meV in the second, and that gain is counted. One that runs out of steps may have up to 50 meV left. The size correction (after Kumagai and Oba) uses a static permittivity of 15.3 to 15.4 by axis, from our DFT code's perturbation theory with r²SCAN. That functional gives this crystal a direct gap of only 0.22 eV, so the permittivity is a rough one, from a coarse k-mesh that avoids the points of high symmetry. Of three sites it is on the one that is lowest at a charge of −1, by 0.03 and 0.29 eV in PBEsol. Its other charges were started only there, and on another site its levels may differ. Of the four sites that Sb has, only three were calculated.", "VASP then ran HSE06 on two of the defect's structures and on the perfect cell, with the atoms held. Those are the states that were stable in r²SCAN or might become so, and the hybrid hasn't tested any other charge. The valence-band top is the perfect cell's highest level, moved by r²SCAN's step from its k-point to the true top, and the gap of 0.6 eV is HSE06's by our DFT code. Spin–orbit coupling is left out, and may narrow that gap by up to a few tenths of an eV.", "As the Fermi level rises through the gap, the defect's charge goes from 0 to −1. (0/−1) is shallow: no deeper state of its hole was found, and a hydrogen-like model with a calculated band mass of 0.36 free-electron masses binds it by roughly 0.021 eV. No positive state was found to be stable in the gap.", "Counting from the valence-band top, the study from r²SCAN+rVV10's energies, in the same gap, has (0/−1) shallow, about 0.021 eV from the valence-band top by a hydrogen-like model.", "At a charge of −1, it has 4 Ga at 2.06 to 2.10 Å, where Sb had 4 Ga at 2.66 Å.", "In HSE06 some of the charge is in a band at a charge of 0, so that state is left out.", "These further numbers aren't settled. A state at a charge of 0 isn't counted, since some of the charge is in a band. If it is counted, then by HSE06's own states, at 0 and −1, (0/−1) lies 0.09 eV inside the valence band. The energy of so spread a hole depends on the cell. At its one k-point, the perfect crystal's highest filled level lies 0.22 eV below the valence-band top, and the hole gains up to 0.06 eV by exchange with itself."], "on_the_method": {"known_error": "Only two deep acceptors' levels were checked, which were 0.06 and 0.13 eV deeper than measured."}}, "run_times": {"this_property": ["Our DFT code, r²SCAN single point, 2 runs (10 atoms): 8 s (49 k-points) and 14 s (169 k-points) on 4 vCPUs (AMD EPYC).", "Our DFT code, r²SCAN single point with band energies, 3 runs (10 atoms, 100 k-points): from 12 s (bands at 3 k-points) to 18 s (bands at 55 k-points) on 4 vCPUs (AMD EPYC), summing to 47 s.", "Our DFT code, HSE06 single point with band energies, 2 runs (10 atoms, 64 k-points, bands at 3 k-points): 2.3 to 2.4 min each on 16 vCPUs (AMD EPYC).", "Our DFT code, r²SCAN single point with band energies (10 atoms, 100 k-points, bands at 4 k-points): 12 s on 4 vCPUs (Intel Xeon 6975P-C).", "Our DFT code, r²SCAN DFPT permittivity and Born charges with their ground state (10 atoms, 25 k-points): 5.8 min on 4 vCPUs (AMD EPYC 9R45).", "Our DFT code, r²SCAN DFPT Γ-point phonons with their ground state (10 atoms, 25 k-points): 52 min on 4 vCPUs (Intel Xeon 6975P-C).", "pydefect, finite-size charge corrections, 10 runs: 2 to 3 s each on 4 vCPUs, summing to 22 s.", "Its runs, timed or not, include those on the perfect crystal, and the semilocal search for the defect's structures."]}}